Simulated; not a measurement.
{"formula": "BiVO4", "space_group": "I4_1/a", "property": "the gap in a hybrid whose share of exact exchange follows the crystal's screening", "method": {"name": "a dielectric-dependent hybrid, starting from the crystal as relaxed in r²SCAN", "program": "dft", "run_in": "DD-r²SCANH with spin–orbit coupling", "in_general": "DD-r²SCANH is r²SCAN with a share 1/ε∞ of exact exchange at every range. Elements beyond Ni bring spin–orbit coupling, except beside some lanthanides. Zero-point motion, narrowing wide gaps by up to 1 eV, is omitted. Allowing for both, over 39 solids (Riemelmoser et al., 2026, Nat. Commun. 17, 8323) its mean error was 0.1 eV for gaps under 4.5 eV and 0.4 above. HSE06 rivals it only below 2 eV. The DFT code gives the permittivity and the levels, and our own scripts find the band edges among them.", "caveats": ["This hybrid has no fitted number, but its authors chose r²SCAN as its base by agreement with measured band gaps, and this crystal may have been among those compared."]}, "notes": ["The DFT code calculated the crystal as relaxed in r²SCAN, with no atom moved, in the dielectric-dependent hybrid DD-r²SCANH, which here is r²SCAN with 15.5% exact exchange at every range."], "values": {"band_gap_by_DD-r²SCANH_in_eV": 3.34, "excess_of_the_least_direct_gap_over_the_band_gap_by_DD-r²SCANH_in_eV": 0.08, "electronic_permittivity_by_r²SCAN": 6.46}, "structure": {"origin_choice": 2, "cell": {"a": 5.121, "c": 11.624}, "sites": [["Bi", "4a", 0, 0.25, 0.125], ["V", "4b", 0, 0.25, 0.625], ["O", "16f", 0.1391, -0.001, 0.2963]], "relaxed_in": "r²SCAN", "starting_structure": "a calculated one from the Materials Project"}, "notes_on_the_results": {"notes": ["That share is the inverse of the electronic permittivity, which by perturbation theory in r²SCAN is 6.46, the mean of the principal values 5.78, 6.79 and 6.79.", "Band gap in DD-r²SCANH, with spin–orbit coupling: 3.34 eV, indirect, from a point near k = (0.32, 0.35, 0) to a point near k = (0.09, 0.5, 0). The least direct gap is 3.43 eV, at a point near k = (0.11, 0.46, 0). Without the coupling the band gap is 3.52 eV. Here k is in the reciprocal axes of the conventional cell."]}, "run_times": {"this_calculation": ["r²SCAN DFPT permittivity and Born charges with their ground state (12 atoms, 128 k-points, 128-point k-mesh for the density and further k-points of its own for the field's response): 9 s on 16 vCPUs (Intel Xeon).", "r²SCAN-based global hybrid single point with band energies (12 atoms, 75 k-points, bands at 7 k-points): 54 s on 16 vCPUs (AMD EPYC).", "r²SCAN-based global hybrid+SOC single point with band energies (12 atoms, 75 k-points, bands at 4 k-points): 4.2 min on 16 vCPUs (Intel Xeon).", "Together these used 83 vCPU-minutes."]}}